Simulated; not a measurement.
{"formula": "Ra4US6", "space_group": "R-3c", "property": "magnetic ground state among collinear orders", "method": {"name": "r²SCAN+rVV10", "program": "dft", "known_error": "On compounds of Ce, Yb and the actinides in our tests, it told rightly whether a magnet has a net moment or is an antiferromagnet in 29 of 41, and gave moments to 30 of 43 that have no magnetic order."}, "notes": ["The moments are spins alone, and a site's is that within a sphere whose radius is about 0.4 of its atom's shortest bond.", "The values with spin–orbit coupling rest on a further run, with no atom moved and the spins started along c. All the others leave it out. A small change in an actinide's spin doesn't show that the coupling matters little.", "Nearly all the compounds of Ra from which the hull is built are copies of like elements' compounds, so a missing competing phase is likelier than usual.", "A partly filled 5f shell has several states in r²SCAN, and a calculation can end in one that is up to 0.1 eV per atom above the lowest, with another gap and another ranking of the magnetic orders.", "The moments on uranium are the spins alone, without the orbital moment, which opposes the spin and is usually as large or larger. The real moments on uranium, and their order, may be quite different, or they may vanish.", "r²SCAN puts the filled 5f levels of uranium too high and the empty ones too low, so the real gap may be much wider than r²SCAN's.", "With spin–orbit coupling a gap in r²SCAN+rVV10 is usually too narrow, so it needn't be nearer the real one than the gap without."], "caution": "Some of these results are doubtful; see the notes after them.", "values": {"magnetic_order": "ferromagnetic", "kind_of_order_is_decided_in_this_method": false, "net_moment_μB_per_formula_unit": 2.0, "magnetisation_T": 0.067, "site_moments_μB": {"U": 1.92}, "with_spin_orbit": {"sizes_of_spin_moments_μB": {"U": 1.8}, "net_spin_moment_μB_per_formula_unit": 1.9}, "without_it_on_the_same_k_points": {"sizes_of_spin_moments_μB": {"U": 1.92}, "net_spin_moment_μB_per_formula_unit": 2.0}}, "structure": {"cell": {"a": 12.459, "c": 15.587}, "sites": [["Ra", "6a", 0, 0, 0.25], ["Ra", "18e", 0.3704, 0, 0.25], ["U", "6b", 0, 0, 0], ["S", "36f", 0.0259, 0.1895, 0.3978]], "relaxed_in": "r²SCAN+rVV10", "starting_structure": "a guess, made by putting other elements into another crystal's structure, with its cell estimated from like compounds, by learned potentials and a fit to DFT's volumes"}, "ground_state": {"method": "r²SCAN+rVV10", "program": "dft", "energy_above_hull_meV_per_atom": 0}, "notes_on_the_results": {"notes": ["By their coarse meshes of k-points, the list's energies can be several meV off.", "The magnetic order is undecided, since the lowest states are too close to rank with confidence. One of them has opposed spins and no net moment, and the values are for another.", "No state is clearly lower than this one, of those found from six collinear starts. The list's distances and energies, per U, are from rougher runs with fewer k-points, on the structure relaxed from parallel spins. With the full k-points, and relaxed only where that promised a gain, the best other state lies 0.3 meV per U lower. That is so slight that parallel spins are shown by convention. The gap depends on the order: in r²SCAN+rVV10 and on the same k-points, another state, with opposed spins and no net moment, has a gap that is 0.13 eV wider. The list leaves out the state without moments, which lies at +1073."]}}